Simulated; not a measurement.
{"formula": "TiMnRhSn", "space_group": "F-43m", "property": "magnetic moments under pressure", "method": {"name": "r²SCAN, from cells of slightly less and more volume with the shape and atoms relaxed, at 0 K", "program": "dft", "known_error": "In our tests of r²SCAN on three strongly magnetic metals, the net moment's fall with pressure was within 12% of the measured one in two of them, but three times too small in YFe₂, and in 29 crystals whose d ln m/d ln V was 1 or more, another meta-GGA found no magnetic order in half, and typically differed by a factor of two in the rest."}, "notes": ["The values leave out spin–orbit coupling.", "The remaining notes are on the crystal's structure and ground state.", "r²SCAN can give a metal moments that are too large, or that the real one lacks, and can choose the wrong order."], "caution": "Some of these results are doubtful; see the notes after them.", "structure": {"cell": {"a": 6.32}, "sites": [["Ti", "4a", 0, 0, 0], ["Mn", "4c", 0.25, 0.25, 0.25], ["Rh", "4d", 0.75, 0.75, 0.75], ["Sn", "4b", 0.5, 0.5, 0.5]], "relaxed_in": "r²SCAN", "starting_structure": "a calculated one from the Open Quantum Materials Database"}, "values": {"log_moment_slope_with_log_volume": 0.92, "hydrostatic_bulk_modulus_GPa": 145}, "ground_state": {"method": "r²SCAN", "program": "dft", "energy_above_hull_meV_per_atom": 86, "magnetic_order": "antiferromagnetic"}, "notes_on_the_results": {"notes": ["With 2% less and more volume (steps of 0.02 in ln V), and the shape and atoms relaxed, in the same magnetic order, the pressure changes by +3.03 and −2.78 GPa, which is a bulk modulus of 145 GPa.", "The integral of the spin density's size, which is 1.03 μB per atom, changes by −1.90% when squeezed and by +1.80% when stretched, so d ln m/d ln V is 0.92.", "Its elastic constants didn't settle whether the structure is mechanically stable, and these results are for it with its symmetry kept.", "The remaining notes are on the crystal's structure and ground state.", "In its magnetic order, a distortion strains the crystal by up to 1.4%, which is averaged out in the structure that is given."]}, "run_times": {"this_property": ["r²SCAN relaxation in a fixed cell, 7 runs (8 atoms, 720 k-points, spin-polarised, 1 step): 9 to 30 s each on 16 vCPUs, summing to 2.0 min."]}}